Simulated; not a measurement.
{"title": "Ligand's substitution by a radical, on hydroxylated monoclinic HfO₂(-111), with 2.3 terminal OH and 2.3 bridging OH per nm²: first HfCp(NMe₂)₃ binds at O–H and loses NMe₂ as HNMe₂; and in this step the radical OH replaces the grafted group's NMe₂, which leaves as a radical", "sort": "ligand's substitution by a radical", "process": "Steps of this sort occur in a plasma's half-cycle of atomic layer deposition. These molecules and this surface are one of many combinations that were calculated for comparison, and need not be a working process.", "equation": "O–Hf(C₅H₅)(NMe₂)₂* + OH → O–Hf(C₅H₅)(NMe₂)(OH)* + NMe₂", "notation": "A star marks what is bound to the surface. The atoms before a grafted atom count the surface's hydrogens that its ligands have taken, and it may be bonded to more. Cp is cyclopentadienyl and NMe₂ is dimethylamido.", "surface": "hydroxylated monoclinic HfO₂(-111), with 2.3 terminal OH and 2.3 bridging OH per nm², carrying the product of O–H* + HfCp(NMe₂)₃ → O–Hf(C₅H₅)(NMe₂)₂* + HNMe₂. Its Hf atom is bonded to two O of the face's own", "molecules": ["HfCp(NMe₂)₃, (cyclopentadienyl)tris(dimethylamido)hafnium", "OH, hydroxyl radical"], "series": [{"series": "on several surfaces: first HfCp(NMe₂)₃ binds at X–H and loses NMe₂ as HNMe₂; and in this step the radical OH replaces the grafted group's NMe₂, which leaves as a radical", "what_changes": "the surface", "here": "hydroxylated monoclinic HfO₂(-111), with 2.3 terminal OH and 2.3 bridging OH per nm²"}, {"series": "on hydroxylated monoclinic HfO₂(-111), with 2.3 terminal OH and 2.3 bridging OH per nm²: first a precursor of Hf binds at O–H and loses NMe₂ as HNMe₂; and in this step the radical OH replaces the grafted group's NMe₂, which leaves as a radical", "what_changes": "the rest of the precursor", "here": "HfCp(NMe₂)₃"}, {"series": "on hydroxylated monoclinic HfO₂(-111), with 2.3 terminal OH and 2.3 bridging OH per nm²: first HfCp(NMe₂)₃ binds at O–H and loses NMe₂ as HNMe₂; and in this step the radical R replaces the grafted group's NMe₂, which leaves as a radical", "what_changes": "the radical R", "here": "OH"}], "method": {"slab": "The slab was cut from the bulk crystal, with 3 trilayers, of which the lowest is held. Water was split on it, at places that were sought with the learned potential PET-MAD and ranked in r²SCAN+rVV10. Its back has the same ending, which is held too. The cell has r²SCAN+rVV10's own lattice constants. A terminal OH can lean over to bridge two Hf at almost no change of energy, so an adsorbate can move it. On the like face of ZrO₂ every OH is bridging. For this record DFT relaxed all but the 45 held atoms of the slab's 154 (Hf₃₇C₉H₂₈N₂O₇₈), in a periodic cell of 11.87 by 12.09 Å at 114° (1.31 nm²) that is 27.5 Å high.", "dft": "Plane-wave PAW DFT in our DFT code, with a cutoff of 540 eV (around which the plane waves fade out), the Γ point alone, Gaussian smearing of 0.01 eV and a dipole correction. Each gas is one molecule in a box, at the same cutoff. Structures were converged on r²SCAN+rVV10's own forces, to 0.03 eV/Å unless a doubt says otherwise, by our optimiser, in which a learned potential only chooses the next point. Each energy is then a single point with a search for lower electronic states, magnetic ones included. The values in HSE06-D3(BJ), rev-vdW-DF2, RPBE and ωB97M-V are such single points on r²SCAN+rVV10's structures, and not those methods' own minima or saddles. RPBE has no dispersion term, so can put a state that dispersion binds, as it does a large adsorbed molecule, far too high.", "search": "Paths were searched with the potential PET-MAD (PET-MAD-S 1.6, learned from r²SCAN without spin), with D3(BJ) added. From 2 choices of reacting atoms it relaxed 160 poses with the bonds half made, tried to climb from 32 of them to saddles, and drove the bonds from 52 other starts, and found 0 paths. A path, or another reaction altogether, may exist.", "zero_point_terms": "They are harmonic, from the vibrations of 13 atoms at and around the reacting bonds, with all the others held. Each is for r²SCAN+rVV10's own states, and needn't suit a method whose value is between others.", "warnings": "The optimiser's points go through the program's interface for dynamics, which can warn of a trajectory's energy whenever the search jumps to an unrelated structure. A real change of electronic state at a given structure shows against its single point, and is then listed as a doubt."}, "known_errors": ["This sort of step hasn't been checked against measurements. Where 17 of our saddles' energies from the gas were set against experiments, mostly for small molecules on silicon and metals, r²SCAN+rVV10 was off by 0.38 eV on average (70% of their mean size), and too low in 16. On the same structures the error was 0.30 eV (55%) in rev-vdW-DF2, 0.28 eV (51%) in RPBE.", "In 97 random steps of this kind, searched with one potential, a second search with twice the tries found a path more than 0.1 eV lower, or one with no barrier, in 16, where barriers averaged 0.9 eV. Three slower ones hadn't ended, and neither search can find a mechanism that wasn't among its routes.", "On our structures, mostly of non-metals, VASP's single points repeated 133 of r²SCAN+rVV10's barriers to 0.008 eV on average (1% of their mean size), and 159 reaction energies to 0.012 eV (1%). A finer k-mesh moved such values by under 0.01 eV on average (under 1%), and by 0.17 eV at most.", "Energies are electronic ones, extrapolated to no smearing, with no zero-point, thermal or entropy terms and no spin–orbit coupling. They hold for this slab and coverage, and the slab's size wasn't varied for this case."], "reacting_bonds": {"where_the_product's_search_began": "at the grafted Hf", "bonds_to_form": ["Hf126–O155"], "bonds_to_break": ["Hf126–N147"]}, "outcome": "No path for this step was found, so the barrier is unknown. One search ended thus: “The search with the potential found no path.” The product is the lowest that a separate search with the potential found, relaxed by DFT.", "values": [{"quantity": "barrier", "definition": "No path was found.", "eV": null}, {"quantity": "reaction energy", "definition": "The energy of the products apart less that of the reactants apart. It's negative where the step releases energy.", "eV": {"r²SCAN+rVV10": -2.24, "HSE06-D3(BJ)": -2.09, "rev-vdW-DF2": -2.27, "RPBE": -2.93, "ωB97M-V": -2.05}, "agreement": "The slab's 4 methods with dispersion agree on the sign, and span 0.22 eV, or 10% of r²SCAN+rVV10's value. RPBE, without dispersion, has the same sign as r²SCAN+rVV10.", "zero_point_term_to_add_eV": {"r²SCAN+rVV10": -0.02}}], "states": {"about": "All of these are r²SCAN+rVV10's, unless a key names another method. An atom's number is its place in the cell, and a bonded neighbour is any atom within about 1.3 times the sum of the covalent radii, which at a saddle can be a mere contact. Stiff vibrations are the harmonic ones above 1300 cm⁻¹, of the atoms around the reacting bonds alone. Atoms' moments are Hirshfeld's. A slab's gap and edges are those of the whole thin slab at its k-points, surface states and underside included, so they aren't the material's own. Where a molecule has no bound empty level, its LUMO is a state of its box. The dipole is the whole cell's, and is positive where its positive end is on top.", "in_order": [{"state": "the surface before the step", "is": "a minimum", "lengths_Å": {"Hf126–N147": 2.24}, "bonded_neighbours_Å": {"Hf126": "O121 1.94, O109 2.20, N138 2.21, N147 2.24, C131 2.56, C127 2.57, C130 2.58, C129 2.59, C128 2.61, C137 2.73", "N147": "C146 1.48, C148 1.48, Hf126 2.24, Hf107 2.44"}, "bader_charges_e": {"Hf126": 2.44, "N147": -1.26}, "gap_eV": {"r²SCAN+rVV10": 4.08, "HSE06-D3(BJ)": 5.04}, "band_edges_from_the_vacuum_eV": {"r²SCAN+rVV10": {"highest_filled": -5.77, "lowest_empty": -1.7}, "HSE06-D3(BJ)": {"highest_filled": -6.34, "lowest_empty": -1.3}}, "dipole_e_Å": 0.38}, {"state": "the arriving gas", "is": "a molecule of HO", "stiff_vibrations_per_cm": [3717], "bonded_neighbours_Å": {"O155": "H156 0.97"}, "bader_charges_e": {"O155": -0.56}, "moments_muB": {"molecule": 1.0, "O155": 0.96}, "homo_lumo_gap_eV": {"r²SCAN+rVV10": 2.34, "HSE06-D3(BJ)": 4.1}}, {"state": "the surface after the step", "is": "a minimum", "lengths_Å": {"Hf126–O155": 2.1}, "stiff_vibrations_per_cm": [3858], "bonded_neighbours_Å": {"Hf126": "O121 1.93, O155 2.10, O109 2.17, N138 2.19, C127 2.54, C131 2.55, C129 2.55, C128 2.56, C130 2.57, C137 2.76", "O155": "H156 0.96, Hf126 2.10, Hf107 2.16"}, "bader_charges_e": {"Hf126": 2.48, "O155": -1.29}, "gap_eV": {"r²SCAN+rVV10": 4.19, "HSE06-D3(BJ)": 5.18}, "band_edges_from_the_vacuum_eV": {"r²SCAN+rVV10": {"highest_filled": -5.83, "lowest_empty": -1.64}, "HSE06-D3(BJ)": {"highest_filled": -6.42, "lowest_empty": -1.25}}, "dipole_e_Å": 0.41, "other_bonds_since_the_reactants": "Hf107–O155 formed"}, {"state": "the leaving gas", "is": "a molecule of C₂H₆N", "bonded_neighbours_Å": {"N147": "C148 1.43, C146 1.43"}, "bader_charges_e": {"N147": -0.78}, "moments_muB": {"molecule": 1.0, "N147": 0.74}, "homo_lumo_gap_eV": {"r²SCAN+rVV10": 3.26, "HSE06-D3(BJ)": 4.39}}]}, "structures": {"about": "Positions in Å of the reacting groups and the atoms that hold them, with the vacuum along +z. The slab is periodic in its plane, so two bonded atoms may be printed a cell apart. The minima and saddles are r²SCAN+rVV10's.", "the surface before the step": "Hf107 -0.63 10.90 15.24; Hf126 -2.18 8.73 17.70; C146 -0.15 11.18 18.41; N147 -1.31 10.80 17.58; C148 -2.38 11.76 17.93; H149 0.61 10.40 18.41; H150 0.32 12.09 18.04; H151 -0.46 11.36 19.44; H152 -2.08 12.78 17.69; H153 -2.60 11.72 19.00; H154 -3.31 11.56 17.39", "the surface after the step": "Hf107 -0.61 10.91 15.15; Hf126 -2.12 8.86 17.62; O155 -1.30 10.75 17.19; H156 -1.51 11.57 17.64"}, "run_times": ["search for the lowest product with the learned potential PET-MAD and D3(BJ), 2 runs (156 to 164 atoms): 449 to 758 s each on 16 vCPUs (AMD EPYC, Intel Xeon).", "first guesses at the step's saddles with the learned potential PET-MAD and D3(BJ) (164 atoms): 849 s on 16 vCPUs (AMD EPYC).", "relaxations with a learned potential, and not DFT (154 atoms): 60 s on one shared H100.", "checks of the proposed structures with the learned potential PET-MAD and D3(BJ) (164 atoms): 59 s on 8 vCPUs (Intel Xeon).", "r²SCAN+rVV10 relaxation in our DFT code, with the learned potential PET-MAD choosing the steps, 9 runs (126 to 154 atoms): 44 to 268 s each on 16 vCPUs (AMD EPYC, Intel Xeon).", "r²SCAN+rVV10 single point in our DFT code, with a search for lower electronic states, 9 runs (126 to 154 atoms): 99 to 219 s each on 16 vCPUs (AMD EPYC, Intel Xeon).", "r²SCAN+rVV10 relaxation of a molecule in our DFT code, with the learned potential PET-MAD choosing the steps (38 atoms): 103 s on 16 vCPUs (AMD EPYC).", "r²SCAN+rVV10 single point of a molecule in our DFT code, with a search for lower electronic states (38 atoms): 48 s on 16 vCPUs (AMD EPYC).", "search for the step's paths with the learned potential PET-MAD and D3(BJ) (156 atoms): 13,726 s on 16 vCPUs (AMD EPYC).", "r²SCAN+rVV10 relaxation of a molecule in our DFT code, with the learned potential PET-MAD choosing the steps, 2 runs (2 to 9 atoms): 30 to 223 s each on 8 vCPUs (AMD EPYC, Intel Xeon).", "r²SCAN+rVV10 single point of a molecule in our DFT code, with a search for lower electronic states, 2 runs (2 to 9 atoms): 20 to 53 s each on 8 vCPUs (AMD EPYC, Intel Xeon).", "rev-vdW-DF2 single point of a molecule in our DFT code, with a search for lower electronic states, 2 runs (2 to 9 atoms): 20 to 21 s each on 8 vCPUs (AMD EPYC).", "RPBE single point of a molecule in our DFT code, with a search for lower electronic states, 2 runs (2 to 9 atoms): 9 to 14 s each on 8 vCPUs (AMD EPYC).", "HSE06-D3(BJ) single point of a molecule in our DFT code, with a search for lower electronic states, 2 runs (2 to 9 atoms): 11 to 16 s each on 8 vCPUs (AMD EPYC).", "ωB97M-V single point of a molecule in our DFT code, with a search for lower electronic states, 2 runs (2 to 9 atoms): 33 to 42 s each on 8 vCPUs (AMD EPYC).", "rev-vdW-DF2 single point in our DFT code, with a search for lower electronic states, 2 runs (147 to 154 atoms): 79 to 103 s each on 16 vCPUs (AMD EPYC).", "RPBE single point in our DFT code, with a search for lower electronic states, 2 runs (147 to 154 atoms): 67 to 84 s each on 16 vCPUs (AMD EPYC).", "HSE06-D3(BJ) single point in our DFT code, with a search for lower electronic states (154 atoms): 21 s on one H200.", "ωB97M-V single point in our DFT code, with a search for lower electronic states (154 atoms): 45 s on one H200.", "HSE06-D3(BJ) single point in our DFT code, with a search for lower electronic states (147 atoms): 522 s on 16 vCPUs (AMD EPYC).", "ωB97M-V single point in our DFT code, with a search for lower electronic states (147 atoms): 1,928 s on 16 vCPUs (AMD EPYC).", "r²SCAN+rVV10 force constants by finite differences in our DFT code, 2 runs (147 to 154 atoms): 266 to 1,130 s each on 16 vCPUs (AMD EPYC).", "r²SCAN+rVV10 force constants by finite differences in our DFT code, 2 runs (2 to 9 atoms): 64 to 236 s each on 8 vCPUs (AMD EPYC).", "r²SCAN+rVV10 search for saddles and their ends in our DFT code, with the learned potential PET-MAD choosing the steps (156 atoms): 34,937 s on 16 vCPUs (AMD EPYC)."]}